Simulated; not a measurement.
{"formula": "PbBAsO5", "space_group": "P3_1", "property": "Seebeck coefficient against doping and temperature", "of": {"carriers": "electrons"}, "method": {"name": "Boltzmann equation at a constant relaxation time, on HSE06's bands with spin–orbit coupling, as our own script fitted them to its levels and r²SCAN's", "program": "The DFT code and BoltzTraP2 26.3.1", "known_error": "In our only tests with gaps over 1 eV in r²SCAN, on three oxides and TiCoSb, whose gaps reach 2.2 eV, it fell short of all 14 measured coefficients, typically by a third."}, "notes": ["BoltzTraP2 interpolated the bands from 218 k-points that symmetry leaves distinct, and misses further points near the edges by about 1 meV.", "Each mass is that of one parabolic band with as many electrons and the same conductivity or Seebeck coefficient.", "The values without an axis are for grains of all orientations side by side.", "While one sign of carrier conducts, the coefficient depends on how the relaxation time changes with energy, and not on its length. The second set of values has scattering in proportion to the density of states, which in doped crystals missed measurements by more, nearly always falling short, and sometimes had the wrong sign.", "The highest power factor is sought among the dopings of 10¹⁷ to 10²¹ per cm³ that give the coefficient the carriers' own sign, and leave the Fermi level within 0.5 eV of the gap.", "Doping only moves the Fermi level in the static crystal's bands, which is crude at 10²¹ per cm³. Phonon drag and polarons are left out, and whether the crystal can be so doped or so heated isn't calculated.", "The remaining notes are on the crystal's structure and ground state.", "The gap in r²SCAN is typically 20 to 30% too narrow, by our tests.", "With spin–orbit coupling a gap in r²SCAN is usually too narrow, so it needn't be nearer the real one than the gap without."], "values": {"net_doping_per_cm3": [1e+18, 1e+19, 1e+20, 1e+21], "seebeck_coefficient_microvolt_per_K": {"300 K": [-582, -385, -195, -48], "600 K": [-663, -465, -269, -90], "900 K": [-707, -509, -312, -125]}, "seebeck_coefficient_with_scattering_by_density_of_states_microvolt_per_K": {"300 K": [-528, -331, -145, -25], "600 K": [-612, -414, -220, -54], "900 K": [-660, -462, -265, -82]}, "seebeck_coefficient_by_axis_microvolt_per_K": {"a": {"300 K": [-578, -380, -189, -37], "600 K": [-651, -453, -257, -75], "900 K": [-694, -495, -298, -111]}, "c": {"300 K": [-590, -393, -204, -62], "600 K": [-678, -480, -285, -106], "900 K": [-723, -525, -327, -138]}}, "conductivity_over_relaxation_time_1e18_per_ohm_m_s": {"300 K": [0.028, 0.28, 2.7, 19], "600 K": [0.023, 0.23, 2.2, 17], "900 K": [0.018, 0.18, 1.8, 14]}, "conductivity_over_relaxation_time_by_axis_1e18_per_ohm_m_s": {"a": {"300 K": [0.025, 0.25, 2.4, 15], "600 K": [0.019, 0.19, 1.9, 13], "900 K": [0.015, 0.15, 1.4, 11]}, "c": {"300 K": [0.032, 0.32, 3.2, 27], "600 K": [0.029, 0.29, 2.8, 25], "900 K": [0.025, 0.25, 2.5, 22]}}, "fermi_level_above_the_conduction_band_bottom_eV": {"300 K": [-0.11, -0.05, 0.02, 0.15], "600 K": [-0.28, -0.16, -0.04, 0.13], "900 K": [-0.48, -0.3, -0.12, 0.11]}, "conductivity_mass_in_electron_masses": {"300 K": [1.0, 1.0, 1.0, 1.5], "600 K": [1.2, 1.2, 1.3, 1.7], "900 K": [1.6, 1.6, 1.6, 2.0]}, "seebeck_mass_in_electron_masses": {"300 K": [2.0, 2.0, 2.0, 1.6], "600 K": [1.9, 1.9, 1.8, 1.6], "900 K": [1.7, 1.7, 1.7, 1.6]}, "highest_power_factor_over_relaxation_time_1e10_W_per_m_K2_s": {"300 K": 11, "600 K": 20, "900 K": 25}, "doping_at_that_power_factor_per_cm3": {"300 K": 2e+20, "600 K": 3e+20, "900 K": 5e+20}, "seebeck_coefficient_at_that_power_factor_microvolt_per_K": {"300 K": -155, "600 K": -175, "900 K": -181}, "gap_of_these_bands_eV": 4.92}, "structure": {"cell": {"a": 7.157, "c": 6.932}, "sites": [["Pb", "3a", 0.0029, 0.3994, 0], ["B", "3a", 0.1064, 0.0932, 0.3545], ["As", "3a", 0.0042, 0.4066, 0.4994], ["O", "3a", 0.0533, 0.0079, 0.548], ["O", "3a", 0.1321, 0.3174, 0.3435], ["O", "3a", 0.1634, 0.5879, 0.6609], ["O", "3a", 0.337, 0.1538, 0.3082], ["O", "3a", 0.5326, 0.3954, 0.6831]], "relaxed_in": "r²SCAN", "starting_structure": "a calculated one from the Materials Project"}, "ground_state": {"method": "r²SCAN", "program": "dft", "energy_above_hull_meV_per_atom": 3, "magnetic_order": "none"}, "notes_on_the_results": {"notes": ["The bands are r²SCAN's, corrected by a fit to HSE06's own levels at 48 k-points. Near the edges the fit misses a point that is left out of it by about 11 meV, on average.", "The bands have a gap of 4.92 eV, against a gap of 3.98 eV in r²SCAN with spin–orbit coupling.", "Within 0.3 eV of their bottom, the conduction bands have minima at L (3 valleys) and at a point near k = (0.4, −0.25, 0.43) (6 valleys, in one spin–orbit branch, 0.29 eV higher). Here k is in the reciprocal axes of the conventional cell. Valleys with a barrier of under 15 meV between them count as one. Where the coupling parts the spins, a valley that is named for a point may lie beside it."]}, "run_times": {"this_property": ["r²SCAN+SOC single point with band energies, 6 runs (24 atoms, 4×4×4 k-mesh): from 14 s (bands at 6 k-points) to 1.9 min (bands at 82 k-points) on 16 vCPUs, summing to 5.2 min.", "Gaussian-process model of a hybrid's correction to the bands, 4 runs: 2 to 3 s each on 4 vCPUs (AMD EPYC), summing to 10 s.", "HSE06+SOC single point with band energies, 6 runs (24 atoms, 18 k-points, light settings): from 2.6 min (bands at 6 k-points) to 7.7 min (bands at 9 k-points) on 32 vCPUs (Intel Xeon), summing to 34 min.", "BoltzTraP2, band interpolation and Boltzmann transport (24 atoms, 20 bands, 218 irreducible k-points): 8 s on 4 vCPUs (AMD EPYC).", "BoltzTraP2, band interpolation and search for valleys (24 atoms, 20 bands, 218 irreducible k-points): 3 s on 4 vCPUs (AMD EPYC).", "Together these used 20 vCPU-hours."]}}